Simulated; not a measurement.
{"formula": "K2U2HfTe6", "space_group": "C2/m", "property": "relaxed structure and formation energy", "method": {"name": "r²SCAN+rVV10", "program": "dft", "known_error": "On compounds of Pa to Cm in our tests, with or without rVV10, it missed over 50 measured formation enthalpies by 0.07 to 0.08 eV per atom and 147 volumes by 2.2% on average. Its competing phases and elements may have used any of our builds. Put on one zero, their energies agreed within 0.13 meV per atom in nine of ten, but about one magnetic run in fifty ended in another state."}, "notes": ["A learned potential took the relaxation's first steps, and DFT finished it. No distortion of lower symmetry was looked for, except any that an order of spins or orbitals brings, so the crystal may be unstable against one.", "The values with spin–orbit coupling rest on a further run, with no atom moved and the spins started along c. All the others leave it out. With Pa to Cm we haven't tested the coupling's effect on the formation energy against measurement, and it can differ much between functionals and between programs.", "The hull is built from a list of measured and predicted phases of these elements, in the same method. Most of those were relaxed by a learned potential and then loosely by DFT, which in a few left the potential's cell as it was.", "In our tests the cohesive energies of 22 transition metals missed by 0.4 eV per atom on average, and a compound carries its elements' errors in proportion.", "In our tests the cohesive energies of Th to Cm missed by up to 1 eV per atom.", "A label such as Te1 counts that element's sites, in the structure's order.", "Our list of phases has no other structure of this formula, so none was compared.", "A partly filled 5f shell has several states in r²SCAN, and a calculation can end in one that is up to 0.1 eV per atom above the lowest, with another gap and another ranking of the magnetic orders. In our tests, r²SCAN's volumes for metals with moments on uranium ran from 4% too small to 7% too large.", "The moments on uranium are the spins alone, without the orbital moment, which opposes the spin and is usually as large or larger. The real moments on uranium, and their order, may be quite different, and in many such metals they vanish.", "Uranium has no stable isotope, so this crystal is radioactive.", "r²SCAN+rVV10 can give a metal moments that are too large, or that the real one lacks, and can choose the wrong order."], "caution": "Some of these results are doubtful; see the notes after them.", "values": {"formation_energy_eV_per_atom": -1.141, "energy_above_hull_meV_per_atom": 35, "cohesive_energy_eV_per_atom": 4.37, "band_gap_eV": 0.0, "states_at_fermi_level_per_eV_per_atom": 0.05, "unenhanced_sommerfeld_coefficient_mJ_per_K2_per_mol_of_atoms": 0.13, "density_g_per_cm3": 6.07, "volume_Å3_per_atom": 37.25, "magnetic_order": "ferromagnetic", "kind_of_order_is_decided_in_this_method": false, "net_moment_μB_per_formula_unit": 6.0, "formation_energy_with_spin_orbit_eV_per_atom": -1.12, "band_gap_with_spin_orbit_eV": 0.0, "states_at_fermi_level_with_spin_orbit_per_eV_per_atom": 0.13, "dimensions_of_bonding": 3, "is_polar": false, "nearest_neighbours_Å": {"Hf–Te": 2.92, "U–Te": 3.14, "K–Te": 3.46}, "neighbours": {"K": "6 Te (2 at 3.46, 2 at 3.48 and 2 at 3.51 Å) [KTe₆ octahedron, angles 72 to 104°]", "U": "6 Te (4 at 3.14 and 2 at 3.15 Å) [UTe₆ octahedron, angles 83 to 93°]", "Hf": "6 Te (4 at 2.92 and 2 at 2.93 Å) [HfTe₆ octahedron]", "Te1": "1 Hf at 2.93 Å, 2 U at 3.14 Å and 2 K at 3.46 Å", "Te2": "1 Hf at 2.92 Å, 2 U at 3.14 and 3.15 Å and 2 K at 3.48 and 3.51 Å"}, "lowest_mixture_of_other_formulas": [{"formula": "KUTe2", "space_group": "R-3m", "share_of_atoms": 0.727, "formation_energy_eV_per_atom": -1.249, "structure_is_from": "Alexandria"}, {"formula": "HfTe2", "space_group": "P-3m1", "share_of_atoms": 0.273, "formation_energy_eV_per_atom": -0.981, "structure_is_from": "the Materials Project"}], "energy_above_that_mixture_meV_per_atom": 35}, "structure": {"cell": {"a": 7.615, "b": 13.08, "c": 8.647, "beta": 107.93}, "sites": [["K", "4g", 0, 0.1739, 0], ["U", "4h", 0, 0.3322, 0.5], ["Hf", "2c", 0, 0, 0.5], ["Te", "4i", 0.2384, 0, 0.2907], ["Te", "8j", 0.2319, 0.154, 0.712]], "relaxed_in": "r²SCAN+rVV10", "before_relaxation": {"source": "a calculated one from the Alexandria database", "space_group": "C2/m", "cell": {"a": 7.451, "b": 12.855, "c": 8.942, "beta": 106.91}, "sites": [["K", "4g", 0, 0.1711, 0], ["U", "4h", 0, 0.3318, 0.5], ["Hf", "2c", 0, 0, 0.5], ["Te", "4i", 0.2469, 0, 0.2952], ["Te", "8j", 0.2327, 0.1566, 0.7075]]}}, "notes_on_the_results": {"notes": ["The states at the Fermi level are averaged over about 0.1 eV. Its bands overlap so little that this average may be what gives it most of them, so they and the Sommerfeld coefficient are only rough.", "Through its 6 Te, U shares edges with 3 U and 3 Hf. Through its 6 Te, Hf shares edges with 6 U. That count leaves out K.", "The formation energy is relative to bcc K, α-U, hcp Hf and trigonal Te.", "The magnetic order is undecided, since an order that lay near or below parallel spins in rougher runs has no final run on this structure.", "Any gap is under 0.05 eV, as the valence and conduction bands touch or nearly do. DFT can miss strong correlation in the 5f bands of uranium, so the real states at the Fermi level may be quite different.", "With spin–orbit coupling it has no gap, as the valence and conduction bands, of both spins together, overlap by at least 0.24 eV. Without it there is none, as they touch.", "Its bands, in r²SCAN+rVV10, touch or overlap only slightly, and that functional can close a real gap."]}, "run_times": {"relaxation_and_ground_state": ["The learned potential PET-OMat, first guess at the structure, which DFT may not use (11 atoms): 7 s on 4 vCPUs (Intel Xeon).", "r²SCAN+rVV10 single point (11 atoms, 3×3×3 k-mesh, spin-polarised): 7.7 min on 4 vCPUs (Intel Xeon).", "r²SCAN+rVV10 single point, 13 runs (spin-polarised): from 50 s (11 atoms, 96 k-points, light settings) to 6.0 min (22 atoms, 48 k-points, light settings) on 16 vCPUs (Intel Xeon), summing to 28 min.", "r²SCAN+rVV10 relaxation, 4 runs (spin-polarised): from 5.5 min (11 atoms, 240 k-points, 2 steps) to 11 min (22 atoms, 120 k-points, 2 steps) on 16 vCPUs (Intel Xeon), summing to 31 min.", "r²SCAN+rVV10 relaxation, 3 runs (22 atoms, spin-polarised): from 19 min (24 k-points, 6 steps) to 66 min (120 k-points, 4 steps) on 32 vCPUs (Intel Xeon), summing to 1.9 h.", "r²SCAN+rVV10 single point, 8 runs: from 9 s (11 atoms, 100 k-points, light settings) to 3.3 min (44 atoms, 40 k-points, spin-polarised, light settings) on 16 vCPUs (Intel Xeon), summing to 16 min.", "r²SCAN+rVV10 relaxation, with its SCF unconverged, 3 runs (22 atoms, spin-polarised): from 5.8 min (24 k-points) to 33 min (120 k-points) on 16 vCPUs (Intel Xeon), summing to 62 min.", "r²SCAN+rVV10 single point with band energies, 3 runs (11 atoms, 245 k-points, spin-polarised): from 3.0 min (bands at 14 k-points) to 5.6 min (bands at 341 k-points) on 16 vCPUs (Intel Xeon), summing to 12 min.", "r²SCAN+rVV10 single point with density of states (11 atoms, 48 k-points, 384-point k-mesh for the density of states, spin-polarised): 68 s on 16 vCPUs (Intel Xeon).", "r²SCAN+rVV10+SOC single point with density of states (11 atoms, 48 k-points, 384-point k-mesh for the density of states): 3.5 min on 16 vCPUs (Intel Xeon).", "r²SCAN+rVV10+SOC single point with band energies (11 atoms, 48 k-points, bands at 13 k-points): 2.4 min on 16 vCPUs (Intel Xeon).", "Together these used 103 vCPU-hours."]}}